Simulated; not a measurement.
{"material": "amorphous Si₀.₈La₀.₂O₁.₁₆N₀.₅ on GaN", "family": "amorphous insulators on GaN and silicon carbide", "design": {"channel": "GaN", "host": "Si", "guest": "La", "share": 0.2, "nitrogen": 0.3}, "what": "one cell of amorphous Si₀.₈La₀.₂O₁.₁₆N₀.₅", "formula": "La9N21O50Si34", "method": "Quenched from the melt with the learned potential PET-MAD, which also gave the vibrations, and relaxed with its cell in r²SCAN (our DFT code). The gap with vibrations is from one snapshot, so its difference from the gap at rest is noisy. A gap is at Γ. It passes over one filled level for every 20 anions, and up to as many empty ones that are spread over fewer than ten atoms. The optical permittivity is from r²SCAN in VASP.", "check_against_measurements": {"summary": "Barriers for holes were compared with 18 photoemission values from three groups, mostly of simple oxides on GaN. A change of insulator within one group's values was 0.63 eV off, against 1.03 eV for predicting no change, but among the metal oxides alone it was hardly better than predicting no change. Barriers for electrons failed the same check (1.6 eV off, no better than no change), and oxynitrides, the interface's own dipole and the other properties are unchecked.", "properties": {"barrier for holes": {"bar": "missed, with an error in a change of 0.63 eV, where 0.5 was allowed and predicting no change gives 1.03", "least_change_taken_as_resolved": "0.65 eV"}}, "failed": {"barrier for electrons": "an error in a change of 1.63 eV, against a bar of 0.50 and 1.60 for predicting no change"}}, "known_limit": "Against 12 measured cases on GaN and SiC, ten of this method's conduction edges were within about 0.8 eV, as often high as low. MgO's was about 3 eV too low, and that of an oxide of Al and Ti 1.5 eV too high. So a change in the barrier for electrons between insulators was no better than predicting none.", "caveats": ["By our own rule, a cell is partly crystallised if its cations' strongest Bragg peak is over half a perfect crystal's. Glassy ones have 0.15 to 0.4 of it, and some lie between.", "The hybrid's gaps of these glasses can miss those of real films by about 2 eV either way. Silica's is 9.9 eV against a measured 8.9 (Afanas'ev and Stesmans, 2000), and MgO's barriers on GaN are 2.3 eV for holes and 0.1 for electrons, against a measured 1.2 and 2.8 (Supardan and colleagues, 2019)."], "quench_ps": 13.8, "partly_crystallised": false, "density_g_cm3": 3.23, "optical_permittivity_zz": 2.931, "gap_ev": {"r2scan": 3.752, "hse06": 4.7, "dielectric_dependent_pbe0": 6.238, "dielectric_dependent_pbe0_with_vibrations": 6.187}, "cations": {"La": {"anions_around": 6.556, "median_bond_angstrom": 2.56}, "Si": {"anions_around": 4.0, "median_bond_angstrom": 1.666}}, "largest_force_left_ev_angstrom": 0.053, "structure_from_learned_potential": {"lattice_angstrom": [[11.928, 0.0, 0.0], [0.0, 11.928, 0.0], [0.0, 0.0, 11.928]], "sites_fractional": [["Si", 0.285, 0.6512, 0.0274], ["Si", 0.6374, 0.9278, 0.9479], ["La", 0.0156, 0.7841, 0.9733], ["La", 0.7482, 0.4263, 0.6034], ["Si", 0.5263, 0.2806, 0.0052], ["O", 0.8646, 0.9815, 0.4656], ["O", 0.5288, 0.2174, 0.127], ["N", 0.5076, 0.1447, 0.6881], ["Si", 0.7335, 0.6169, 0.7828], ["O", 0.1779, 0.6247, 0.1133], ["O", 0.9971, 0.854, 0.3527], ["N", 0.2647, 0.5975, 0.5329], ["Si", 0.6837, 0.4658, 0.3039], ["O", 0.828, 0.7091, 0.3347], ["O", 0.6102, 0.3885, 0.0275], ["O", 0.7414, 0.9099, 0.863], ["O", 0.7305, 0.4779, 0.1758], ["O", 0.0322, 0.4674, 0.2068], ["O", 0.485, 0.921, 0.3566], ["La", 0.3525, 0.0398, 0.6808], ["O", 0.8434, 0.9254, 0.6746], ["Si", 0.891, 0.7973, 0.6873], ["La", 0.9575, 0.3313, 0.3702], ["Si", 0.6879, 0.7179, 0.3304], ["O", 0.7784, 0.4449, 0.4012], ["O", 0.2901, 0.4202, 0.1549], ["Si", 0.1688, 0.2268, 0.6969], ["N", 0.7414, 0.6309, 0.925], ["O", 0.0279, 0.1662, 0.452], ["Si", 0.8511, 0.5327, 0.9213], ["O", 0.0704, 0.97, 0.5337], ["Si", 0.9665, 0.8947, 0.4812], ["Si", 0.6307, 0.1379, 0.6127], ["O", 0.0402, 0.5479, 0.6764], ["O", 0.5627, 0.8106, 0.9392], ["N", 0.5962, 0.3527, 0.317], ["N", 0.7059, 0.1032, 0.7347], ["Si", 0.9222, 0.7758, 0.265], ["N", 0.6547, 0.2644, 0.5478], ["Si", 0.3602, 0.9204, 0.4209], ["O", 0.6312, 0.5735, 0.7024], ["Si", 0.0452, 0.4378, 0.605], ["N", 0.209, 0.7287, 0.9261], ["Si", 0.2992, 0.4122, 0.018], ["Si", 0.2724, 0.2377, 0.9242], ["N", 0.845, 0.4127, 0.9927], ["O", 0.78, 0.7172, 0.6972], ["O", 0.1539, 0.268, 0.2591], ["N", 0.3169, 0.5341, 0.9551], ["Si", 0.652, 0.2489, 0.406], ["Si", 0.0738, 0.1048, 0.5609], ["O", 0.972, 0.7846, 0.7921], ["O", 0.1105, 0.982, 0.8672], ["N", 0.7547, 0.0184, 0.2663], ["O", 0.3949, 0.7015, 0.0867], ["O", 0.5881, 0.2149, 0.9042], ["Si", 0.7916, 0.9996, 0.774], ["Si", 0.7614, 0.048, 0.4092], ["O", 0.9514, 0.1527, 0.2246], ["O", 0.6912, 0.9586, 0.066], ["N", 0.3476, 0.8252, 0.5247], ["O", 0.2041, 0.1566, 0.5779], ["O", 0.1503, 0.6087, 0.333], ["N", 0.5536, 0.1551, 0.3477], ["O", 0.2549, 0.9478, 0.3451], ["Si", 0.1405, 0.0508, 0.9863], ["O", 0.3385, 0.9049, 0.8376], ["O", 0.8266, 0.5094, 0.7794], ["Si", 0.2902, 0.7741, 0.8219], ["Si", 0.527, 0.0377, 0.4182], ["Si", 0.7355, 0.9026, 0.1819], ["N", 0.0443, 0.1435, 0.6997], ["O", 0.6522, 0.7626, 0.4518], ["N", 0.1808, 0.3462, 0.9614], ["O", 0.1061, 0.9774, 0.0915], ["O", 0.6284, 0.5913, 0.3191], ["O", 0.2758, 0.4294, 0.3705], ["La", 0.5505, 0.7321, 0.5994], ["Si", 0.0924, 0.5884, 0.2113], ["Si", 0.2691, 0.7248, 0.5753], ["Si", 0.2672, 0.344, 0.2646], ["O", 0.2245, 0.7495, 0.7017], ["N", 0.6464, 0.0346, 0.5016], ["O", 0.9488, 0.7874, 0.5617], ["Si", 0.4783, 0.8652, 0.8339], ["N", 0.7842, 0.255, 0.1396], ["N", 0.7847, 0.1919, 0.3748], ["O", 0.8691, 0.8541, 0.1647], ["O", 0.0014, 0.6926, 0.1943], ["O", 0.0483, 0.1525, 0.9434], ["N", 0.5345, 0.0026, 0.8853], ["Si", 0.8122, 0.1544, 0.2314], ["La", 0.1438, 0.5266, 0.8381], ["La", 0.1234, 0.0653, 0.2768], ["Si", 0.7407, 0.3746, 0.0803], ["N", 0.6577, 0.7888, 0.2121], ["O", 0.42, 0.729, 0.8082], ["O", 0.2549, 0.1207, 0.0021], ["O", 0.0941, 0.4541, 0.4767], ["N", 0.264, 0.1959, 0.7904], ["N", 0.3904, 0.3068, 0.9744], ["O", 0.3726, 0.2601, 0.2761], ["Si", 0.5776, 0.1172, 0.8099], ["La", 0.9993, 0.3127, 0.0723], ["O", 0.405, 0.0411, 0.4882], ["O", 0.895, 0.0477, 0.8467], ["La", 0.5781, 0.6523, 0.07], ["Si", 0.0206, 0.0829, 0.8251], ["Si", 0.2035, 0.528, 0.4295], ["Si", 0.5062, 0.2514, 0.2561], ["O", 0.9788, 0.5853, 0.9368], ["O", 0.9314, 0.3702, 0.5746], ["O", 0.5246, 0.8821, 0.7057], ["O", 0.1361, 0.3576, 0.6764]]}, "structure_after_r2scan": {"lattice_angstrom": [[11.971, -0.207, -0.012], [-0.207, 11.96, -0.005], [-0.012, -0.005, 11.849]], "sites_fractional": [["Si", 0.2862, 0.656, 0.0347], ["Si", 0.64, 0.9206, 0.9437], ["La", 0.0182, 0.7842, 0.9805], ["La", 0.7476, 0.425, 0.6057], ["Si", 0.5246, 0.2804, 0.0017], ["O", 0.8616, 0.9789, 0.4633], ["O", 0.5197, 0.214, 0.1222], ["N", 0.5084, 0.1343, 0.6851], ["Si", 0.7345, 0.6202, 0.7838], ["O", 0.1758, 0.6212, 0.1153], ["O", 0.995, 0.8529, 0.3552], ["N", 0.2795, 0.6046, 0.5322], ["Si", 0.6887, 0.4604, 0.3003], ["O", 0.8241, 0.7057, 0.3388], ["O", 0.6123, 0.3863, 0.0281], ["O", 0.7413, 0.9071, 0.8558], ["O", 0.7457, 0.4679, 0.1761], ["O", 0.0295, 0.467, 0.2124], ["O", 0.4751, 0.915, 0.3582], ["La", 0.3448, 0.0385, 0.6748], ["O", 0.8565, 0.9345, 0.678], ["Si", 0.8927, 0.8037, 0.6927], ["La", 0.9579, 0.3347, 0.3731], ["Si", 0.6844, 0.71, 0.3306], ["O", 0.7785, 0.4445, 0.4028], ["O", 0.3026, 0.4213, 0.1571], ["Si", 0.1692, 0.2291, 0.6978], ["N", 0.7415, 0.6271, 0.9273], ["O", 0.023, 0.1694, 0.4527], ["Si", 0.8507, 0.5334, 0.9206], ["O", 0.068, 0.9752, 0.532], ["Si", 0.9633, 0.8962, 0.4825], ["Si", 0.6307, 0.133, 0.609], ["O", 0.0507, 0.5503, 0.6792], ["O", 0.5616, 0.8039, 0.9332], ["N", 0.5997, 0.3466, 0.3128], ["N", 0.7061, 0.1021, 0.732], ["Si", 0.9206, 0.7716, 0.2686], ["N", 0.6561, 0.2594, 0.5442], ["Si", 0.3499, 0.9257, 0.4194], ["O", 0.6321, 0.5731, 0.7028], ["Si", 0.051, 0.4396, 0.608], ["N", 0.2106, 0.7305, 0.9333], ["Si", 0.3056, 0.4172, 0.0188], ["Si", 0.2726, 0.2431, 0.923], ["N", 0.8451, 0.4083, 0.984], ["O", 0.7797, 0.7246, 0.7025], ["O", 0.1576, 0.2734, 0.2614], ["N", 0.3258, 0.5426, 0.9626], ["Si", 0.6539, 0.2438, 0.4015], ["Si", 0.0696, 0.1089, 0.5613], ["O", 0.9724, 0.7904, 0.7988], ["O", 0.1057, 0.9867, 0.8677], ["N", 0.7592, 0.015, 0.2616], ["O", 0.3929, 0.7112, 0.0979], ["O", 0.5829, 0.213, 0.9004], ["Si", 0.7929, 0.0035, 0.7735], ["Si", 0.7618, 0.046, 0.4052], ["O", 0.9524, 0.1621, 0.2208], ["O", 0.6982, 0.9474, 0.0616], ["N", 0.3221, 0.844, 0.5322], ["O", 0.2009, 0.1625, 0.576], ["O", 0.1559, 0.6085, 0.3368], ["N", 0.5548, 0.1485, 0.3402], ["O", 0.2498, 0.9558, 0.339], ["Si", 0.1391, 0.0554, 0.9874], ["O", 0.3408, 0.9041, 0.8332], ["O", 0.8291, 0.517, 0.7763], ["Si", 0.2874, 0.7739, 0.8237], ["Si", 0.5254, 0.0331, 0.4141], ["Si", 0.7383, 0.8965, 0.1809], ["N", 0.0425, 0.1458, 0.7009], ["O", 0.6411, 0.7425, 0.4534], ["N", 0.1852, 0.3512, 0.9623], ["O", 0.1022, 0.9813, 0.0926], ["O", 0.6291, 0.582, 0.3058], ["O", 0.2853, 0.4342, 0.3726], ["La", 0.5329, 0.7167, 0.6002], ["Si", 0.0922, 0.5885, 0.2171], ["Si", 0.2591, 0.7299, 0.5774], ["Si", 0.2745, 0.3463, 0.2678], ["O", 0.2165, 0.7441, 0.7072], ["N", 0.6454, 0.0318, 0.4963], ["O", 0.9472, 0.7898, 0.5655], ["Si", 0.4793, 0.862, 0.8277], ["N", 0.7817, 0.2472, 0.1297], ["N", 0.7853, 0.1901, 0.3698], ["O", 0.87, 0.8467, 0.1655], ["O", 0.0021, 0.69, 0.2019], ["O", 0.0507, 0.1567, 0.9458], ["N", 0.5394, 0.9955, 0.8829], ["Si", 0.8131, 0.1533, 0.2258], ["La", 0.1468, 0.5306, 0.8442], ["La", 0.1216, 0.073, 0.2773], ["Si", 0.7433, 0.3693, 0.0758], ["N", 0.6563, 0.7849, 0.2143], ["O", 0.4135, 0.727, 0.805], ["O", 0.2543, 0.1267, 0.0034], ["O", 0.1045, 0.4538, 0.4809], ["N", 0.2647, 0.1974, 0.7894], ["N", 0.3928, 0.3144, 0.9688], ["O", 0.3743, 0.2595, 0.2811], ["Si", 0.5781, 0.1125, 0.808], ["La", 0.9976, 0.3157, 0.0707], ["O", 0.4039, 0.046, 0.4827], ["O", 0.8897, 0.0583, 0.8542], ["La", 0.5689, 0.6512, 0.0715], ["Si", 0.017, 0.0865, 0.8277], ["Si", 0.2136, 0.5303, 0.4321], ["Si", 0.5054, 0.2464, 0.2534], ["O", 0.9791, 0.587, 0.9404], ["O", 0.9336, 0.3758, 0.5764], ["O", 0.5251, 0.8736, 0.6985], ["O", 0.1364, 0.359, 0.6816]]}, "run_times": ["r²SCAN and HSE06 on the channel's crystal in our DFT code (4 atoms): 11 s on 16 vCPUs (Intel Xeon).", "melt, quench and vibrations of the glass with PET-MAD, 6 runs (114 atoms): 2,198 to 2,307 s each on 4 vCPUs (AMD EPYC).", "r²SCAN relaxation of the glass in our DFT code, 6 runs (114 atoms): 199 to 964 s each on 16 vCPUs (AMD EPYC, Intel Xeon).", "levels of the glass in our DFT code, once with HSE06 and twice with dielectric-dependent PBE0, 6 runs (114 atoms): 216 to 518 s each on 16 vCPUs (AMD EPYC, Intel Xeon).", "melt and quench of the insulator on the channel with PET-MAD, 10 runs (295 atoms): 745 to 1,909 s each on 16 vCPUs (AMD EPYC, Intel Xeon).", "r²SCAN relaxation of the stack in our DFT code, 10 runs (385 atoms): 384 to 1,201 s each on 16 vCPUs (AMD EPYC, Intel Xeon)."]}